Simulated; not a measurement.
{"formula": "NiIr3", "space_group": "P-6m2", "property": "orbital make-up of the electronic states", "method": {"name": "r²SCAN, with Löwdin's projections of the states", "program": "our DFT code", "known_error": "In our tests on 61 crystals, our DFT code and VASP agreed within 0.05 eV on a centre and 1 point on a share nine times in ten, but another choice of orbitals often changes a share by 10 to 60% of itself, and typically moves a centre by 0.1 eV, or by 0.3 for an early metal's d and 0.7 for a metal's p."}, "notes": ["Our DFT code projects the states on free atoms' orbitals, made orthogonal by Löwdin's method, and our own script averages over energy, so counts and shares are approximate.", "A shell's centre is the mean energy of the middle 80% of its filled states, over all its element's atoms, and its marks are the means around their 10% and 90% points. Its count includes its share of the bonds, so a formally empty shell has one too.", "Energies are from the Fermi level, and states are counted down to −12 eV. A shell may have gaps between its marks, so its centre is a mean and needn't be a level. Weight in a distant band can pull a mark far out, and the centre too.", "Densities of states are of both spins, and are converged to about 5%, except beside narrow peaks and in dips. Those at the Fermi level are averaged over about 0.1 eV, so beside a steep edge they take in its tail.", "The rest of the states lies in shells that aren't named, such as most elements' outer s, or in no orbital, as between the atoms. Most metals' empty p shells aren't projected on, so their neighbours' counts and shares take in part of that weight.", "These states are calculated without spin–orbit coupling, which would split Ir 5d.", "The remaining notes are on the crystal's structure and ground state.", "r²SCAN can give a metal moments that are too large, or that the real one lacks, and can choose the wrong order."], "structure": {"cell": {"a": 2.705, "c": 8.523}, "sites": [["Ni", "1a", 0, 0, 0], ["Ir", "1b", 0, 0, 0.5], ["Ir", "2h", "1/3", "2/3", 0.24]], "relaxed_in": "r²SCAN", "starting_structure": "a calculated one from the Alexandria database"}, "values": {"filled_shells": {"Ni 3d": {"electrons_per_atom": 8.7, "centre_eV": -2.21, "lower_mark_eV": -4.4, "upper_mark_eV": -0.6}, "Ir 5d": {"electrons_per_atom": 7.9, "centre_eV": -4.03, "lower_mark_eV": -7.0, "upper_mark_eV": -0.9}}, "states_at_the_fermi_level_per_eV_per_atom": 1.1, "mean_states_per_eV_per_atom_in_ranges_from_the_fermi_level": {"−1.5 to 0 eV": 1.11, "−0.3 to 0 eV": 1.04, "0 to 0.3 eV": 1.16, "0 to 1.5 eV": 0.97}, "shares_at_the_fermi_level_percent": {"Ir 5d": 70, "Ni 3d": 25, "the rest": 5}, "states_at_the_fermi_level_per_eV_per_atom_of_its_element": {"Ni 3d": 1.08, "Ir 5d": 1.03}}, "ground_state": {"method": "r²SCAN", "program": "our DFT code", "energy_above_hull_meV_per_atom": 86, "magnetic_order": "antiferromagnetic"}, "notes_on_the_results": {"notes": ["Within 1.5 eV of the Fermi level the density of states, per eV and atom and averaged over about 0.1 eV, is highest (1.52) at +0.50 eV. Within 1.5 eV of the Fermi level it is lowest (0.32) at the upper end of that range.", "The remaining notes are on the crystal's structure and ground state.", "Another structure of this formula, one from the Materials Project in space group I4/mmm, lies 67 meV per atom below the crystal."]}, "run_times": {"this_property": ["Our DFT code, r²SCAN single point with density of states (8 atoms, 675 k-points, 3,136-point k-mesh for the density of states, spin-polarised): 53 s on 16 vCPUs (Intel Xeon)."]}}